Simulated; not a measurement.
{"formula": "Y2CdGe2", "space_group": "P4/mbm", "property": "surface energy and work function", "of": {"face": "(1 1 0)", "termination": "half a plane of Cd, with Y at 0.73 Å beneath it as cut"}, "method": {"name": "r²SCAN on a slab", "program": "dft", "known_error": "In our r²SCAN tests, work functions were 0.2 eV too low on average and up to 0.7 (37 faces of 16 crystals), and five elements' mean surface energies within 21% of measurement; compounds' are untested."}, "notes": ["The surface stress is rough: in our test on one face of a metal, it went from 0.8 to 1.9 N/m with the mesh and the thickness.", "The cut leaves half of one plane on each side, and a face that ends in a whole plane can have very different values.", "The cut breaks 18.5 Y–Cd (3.41 Å), 9.2 Cd–Ge (2.90 Å) and 9.2 Y–Ge (2.94 Å) bonds per nm², for the two new faces together.", "The slab is bare and stoichiometric. A learned potential (PET-OMat) chose its cut and starting positions, from which r²SCAN relaxed it. A reconstruction may have been missed, and no other thickness was tried."], "structure": {"cell": {"a": 7.296, "c": 4.198}, "sites": [["Y", "4g", 0.1789, 0.6789, 0], ["Cd", "2b", 0, 0, 0.5], ["Ge", "4h", 0.379, 0.879, 0.5]], "relaxed_in": "r²SCAN", "starting_structure": "a calculated one from the Materials Project", "slab": {"atoms": 30, "thickness_A": 15.5, "surface_cell": {"a": 4.2, "b": 10.32, "gamma": 90.0}}}, "values": {"surface_energy_J_per_m2": 1.22, "work_function_eV": 3.72, "tensile_surface_stress_averaged_over_directions_N_per_m": 1.1, "outer_atoms_move_out_from_slab_middle_A": {"Cd": -0.05}}, "ground_state": {"method": "r²SCAN", "program": "dft", "energy_above_hull_meV_per_atom": 0, "magnetic_order": "none"}, "notes_on_the_results": {"notes": ["Another cut of this face gives 1.22 J/m², as the mean of its two sides."]}, "run_times": {"this_property": ["The learned potential PET-OMat, first guess at the structure, which DFT may not use (10 atoms): 8 s on 4 vCPUs (AMD EPYC).", "The learned potential PET-OMat, screening and relaxations of candidate slabs, 4 runs (at most 112 atoms): from 24 s (1 face) to 4.0 min (11 faces) on 16 vCPUs, summing to 6.0 min.", "r²SCAN relaxation in a fixed cell, 5 runs (cell with vacuum, 5 steps): from 30 s (30 atoms, 25 k-points) to 56 s (30 atoms, 36 k-points) on 16 vCPUs (AMD EPYC), summing to 3.6 min.", "r²SCAN single point, 9 runs: from 11 s (10 atoms, 936 k-points) to 57 s (30 atoms, 78 k-points, cell with vacuum) on 16 vCPUs (AMD EPYC), summing to 5.2 min.", "Together these used 4.0 vCPU-hours.", "These runs were for 5 cuts of its faces together."]}}